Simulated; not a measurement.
{"formula": "Ti4NbZn", "space_group": "C2/m", "property": "Bader charges", "method": {"name": "r²SCAN, with Bader's analysis of the density", "program": "our DFT code", "known_error": "In our tests on over 100 crystals, our DFT code's and VASP's mean charges of an element differed by 0.01 e in the median, and by about 0.3 e at most, in perchlorates, where our DFT code's match a calculation with all the electrons."}, "notes": ["A Bader charge is not an oxidation state: in a salt it's usually smaller, and in an alloy it also counts how the atoms share the space.", "Our own script averages the atoms' charges, and gives any maximum of the density on a bond between two like atoms of a non-metal or metalloid to those atoms.", "Electrons between the atoms, as in an electride, count as an atom's unless the density has a maximum there."], "caution": "The crystal's structure or ground state is in some doubt; see the notes after the results.", "structure": {"cell": {"a": 9.374, "b": 3.758, "c": 6.051, "beta": 110.52}, "sites": [["Ti", "4i", 0.3375, 0, 0.173], ["Ti", "4i", 0.3327, 0, 0.659], ["Nb", "2a", 0, 0, 0], ["Zn", "2c", 0, 0, 0.5]], "relaxed_in": "r²SCAN", "starting_structure": "a calculated one from the Alexandria database"}, "values": {"mean_charges_e": {"Ti": 0.6, "Nb": -1.05, "Zn": -1.36}, "mean_basin_volumes_Å3": {"Ti": 13.9, "Nb": 23.9, "Zn": 20.2}}, "ground_state": {"method": "r²SCAN", "program": "our DFT code", "energy_above_hull_meV_per_atom": 46, "magnetic_order": "antiferromagnetic", "kind_of_order_is_decided_in_this_method": false}, "notes_on_the_results": {"notes": ["The remaining notes are on the crystal's structure and ground state.", "The magnetic order is undecided, since the lowest states are too close to rank with confidence. DFT often gives a metal weak moments that the real one lacks, so this one's may not be real."]}, "run_times": {"this_property": ["Our DFT code, r²SCAN single point with Bader charges (12 atoms, 432 k-points, spin-polarised): 39 s on 16 vCPUs (AMD EPYC)."]}}